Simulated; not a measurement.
{"material": "amorphous Hf₉₀Ba₁₀ oxide", "nominal_atomic_percent": {"Ba": 3.45, "Hf": 31.03, "O": 65.52}, "how_its_cells_were_made": "The learned potential PET-MAD-S 1.6 cooled 6 melts of about 100 atoms (starting temperature 4200 to 4400 K) at 93 to 98 K/ps, with its pressure corrected to DFT's, to 45% of their starting temperature, and then to 300 K in a few ps. VASP, in r²SCAN+rVV10 without spin, then relaxed each glass's atoms and volume at 0 K. Springs kept the hot anions from pairing. So fast a quench leaves more disorder than a real glass has, and the composition may really crystallise or unmix.", "cell": "Number 5 of 6. One cell's values scatter about the glass's.", "atoms_in_the_cell": {"Ba": 3, "Hf": 31, "O": 65}, "structure": {"method": "A learned potential's quench, last relaxed in r²SCAN+rVV10 by our DFT code.", "cubic_cell_side_angstrom": 10.751, "positions_angstrom": {"Ba": [[2.89, 4.34, 3.22], [3.12, 8.19, 6.02], [2.84, 6.26, 9.39]], "Hf": [[6.01, 0.12, 6.82], [3.42, 0.71, 2.06], [9.92, 3.99, 3.8], [5.12, 4.9, 6.78], [7.0, 7.94, 5.7], [10.22, 6.94, 5.05], [8.26, 0.34, 9.33], [5.37, 7.92, 2.36], [8.08, 3.45, 1.16], [0.99, 1.38, 4.71], [9.37, 8.81, 2.4], [5.49, 2.29, 9.77], [0.25, 9.01, 10.34], [7.75, 4.83, 8.75], [8.7, 2.43, 6.85], [3.3, 1.79, 7.09], [2.4, 2.8, 10.3], [1.85, 8.03, 2.09], [6.27, 7.92, 9.25], [0.29, 0.99, 1.39], [6.51, 10.7, 1.24], [5.93, 2.37, 4.04], [6.86, 5.25, 3.45], [9.85, 7.38, 7.96], [5.52, 5.17, 0.72], [10.6, 5.76, 0.5], [10.75, 10.41, 7.19], [8.24, 0.03, 4.4], [3.19, 10.05, 9.49], [10.31, 2.98, 9.47], [1.07, 4.32, 6.62]], "O": [[7.02, 9.62, 10.18], [4.03, 4.04, 10.66], [6.67, 3.92, 10.3], [9.69, 2.37, 0.7], [6.52, 7.22, 3.85], [5.4, 6.81, 6.16], [1.83, 0.25, 3.29], [5.98, 3.57, 2.13], [5.8, 5.81, 8.67], [10.17, 1.39, 8.08], [0.31, 7.01, 9.51], [9.12, 4.59, 10.31], [9.82, 7.63, 0.81], [7.44, 5.5, 1.52], [3.11, 5.26, 6.7], [5.49, 7.21, 0.4], [4.87, 1.18, 0.6], [2.37, 10.75, 0.48], [1.71, 0.45, 6.43], [1.02, 4.33, 10.28], [4.91, 5.86, 2.5], [8.75, 8.7, 4.41], [2.22, 2.35, 1.5], [8.25, 2.54, 8.87], [0.5, 6.29, 6.83], [6.22, 0.85, 8.69], [9.92, 4.62, 1.95], [6.52, 8.87, 7.49], [9.72, 10.6, 10.75], [2.23, 2.85, 5.49], [5.59, 4.28, 4.81], [8.77, 5.71, 4.22], [9.62, 9.28, 8.66], [3.51, 1.41, 9.21], [8.16, 0.27, 7.23], [0.15, 2.32, 3.12], [9.9, 4.24, 7.82], [7.44, 1.7, 5.39], [8.02, 3.37, 3.36], [10.04, 0.44, 5.37], [10.32, 3.01, 5.65], [6.48, 9.83, 5.09], [4.13, 1.98, 3.39], [4.71, 3.22, 7.97], [0.25, 7.8, 3.41], [4.31, 8.43, 9.07], [10.72, 8.58, 6.35], [7.33, 1.51, 0.23], [4.92, 1.59, 5.84], [7.3, 8.95, 2.03], [8.14, 6.84, 9.02], [4.77, 9.83, 1.94], [1.6, 6.16, 1.52], [7.29, 4.06, 6.96], [6.86, 0.84, 3.02], [8.58, 6.95, 6.43], [1.44, 9.69, 8.66], [0.46, 9.54, 1.6], [2.21, 8.34, 0.09], [3.44, 8.0, 3.26], [9.36, 0.05, 2.71], [1.78, 3.12, 8.12], [4.04, 10.51, 7.42], [0.84, 1.59, 10.19], [0.64, 5.2, 4.58]]}}, "density": {"method": "The volume that VASP's r²SCAN+rVV10 gave after the learned potential's quench.", "known_error": "It was 4% from the measured density (root mean square) in 45 oxide glasses and dense films.", "g_per_cm3": 9.33}, "thermal_conductivity": {"method": "Calculated by the harmonic theory of Allen and Feldman, in r²SCAN+rVV10 without spin, by our plane-wave PAW DFT code. That relaxed the cell's atoms again at its volume, to 0.003 eV/Å, and found its force constants by perturbation theory, at 500 eV and Γ. They were interpolated to 4×4×4 wavevectors, with the long-ranged forces of the Born charges. A mode's diffusivity sums its couplings to the others by the heat flux, and we gave that sum's delta function a Gaussian's standard deviation of 1.1 meV, which is four spacings of the lower half of the modes. The modes have Bose–Einstein statistics, and the structure is frozen at every temperature. Anharmonicity, the long free paths of sound waves, any electrons' heat and a film's interfaces are left out.", "known_error": "It usually reads low, and it failed its check on films. For about 55 bulk oxide glasses at room temperature, it gave a median 0.8 of the measured value, and 0.65 to 1.1 for eight in ten. About a quarter of those were measured as diffusivities, which we multiplied by our own heat capacities. For 19 oxide and nitride films the median was 0.8 too, but that range was 0.5 to 1.6, and it predicted the changes between one laboratory's films no better than assuming none. In–Zn and In–Ga–Zn oxides read 0.45 to 0.75, and no oxide of Hf or Zr could be checked. Other temperatures are nearly unchecked, and the cold values can be much lower still, as Si₃N₄'s was at 100 K.", "at_300_k_w_per_m_k": 0.859, "along_x_y_and_z_at_300_k_w_per_m_k": [0.818, 0.858, 0.9], "by_temperature_w_per_m_k": {"100 K": 0.429, "150 K": 0.59, "200 K": 0.711, "250 K": 0.797, "300 K": 0.859, "400 K": 0.934, "500 K": 0.976, "600 K": 1.0}}, "dielectric_response": {"method": "Perturbation theory in r²SCAN+rVV10 by our DFT code, on a shifted 2×2×2 mesh, with the ions' part from the harmonic modes at Γ. One soft mode can dominate that part in a cell.", "known_error": "These weren't themselves checked against measurements. In 356 oxide cells both constants were a median 2% above those of a method in VASP, whose static constant erred by about 25% against measured oxides. That one was 1.6 to 1.8 times too high for five of nine films with much La or Zr, and only 0.4 to 0.6 of the four highest measured constants, those of Nb₂O₅, SrTa₂O₆, LaLuO₃ and a bismuth borate.", "electronic_dielectric_constant": 4.4, "static_dielectric_constant": 22.5, "mean_born_charges_e": {"Ba": 2.87, "Hf": 4.97, "O": -2.5}}, "run_times": ["r²SCAN+rVV10 relaxation, perturbation theory with a field and Allen–Feldman sums in our DFT code (99 atoms): 768 s on 16 vCPUs (AMD EPYC)."]}